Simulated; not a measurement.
{"formula": "GaSe", "space_group": "P-6m2", "property": "quasiparticle band gap", "method": {"name": "G₀W₀ from r²SCAN, without phonons or spin–orbit coupling, but for the values that name the coupling", "program": "dft", "known_error": "In our tests on 44 semiconductors without heavy atoms, none an oxide, G₀W₀ from r²SCAN missed the measured band gap by 0.15 eV on average, and was more often too wide."}, "notes": ["For the gap with spin–orbit coupling, each band edge is moved as the coupling moves it in r²SCAN.", "The DFT code gives the quasiparticle levels, and our own scripts extrapolate them in plane waves and k-points and interpolate them onto a denser mesh of k-points."], "values": {"band_gap_eV": 2.18, "gap_type": "direct", "valence_top_at": "Γ", "conduction_bottom_at": "Γ", "least_direct_gap_eV": 2.18, "numerical_error_eV": 0.06, "quasiparticle_weight_at_valence_top": 0.78, "quasiparticle_weight_at_conduction_bottom": 0.8, "gap_between_the_same_states_in_r²SCAN_eV": 1.46, "gap_between_the_same_states_with_bare_exchange_eV": 6.9, "band_gap_with_spin_orbit_eV": 2.16, "least_direct_gap_with_spin_orbit_eV": 2.16}, "measured": ["The measured least direct gap is 2.13 eV, at 10 K (quoted by Fernelius, Wright Laboratory report WL-TR-94-4013, 1994).", "A measured gap includes the effects of vibrations and of spin–orbit coupling, which usually narrow it, and an optical one is lower again by the exciton's binding. Where the gap is indirect, a value that isn't said to be direct or indirect may be the lowest direct gap.", "Measured: band gap 2.0 eV (300 K).", "Measured: band gap 1.98 eV (modulated reflectance at room temperature).", "Measured: band gap 2.1 eV (layered bulk, photoluminescence).", "Measured: smallest direct gap 2.03 eV (ε, single crystal, 300 K, from excitonic lineshape fit to absorption edge, E perpendicular to c, optical absorption)."], "structure": {"cell": {"a": 3.755, "c": 16.06}, "sites": [["Ga", "2g", 0, 0, 0.0757], ["Ga", "2h", "1/3", "2/3", 0.4243], ["Se", "2g", 0, 0, 0.3523], ["Se", "2i", "2/3", "1/3", 0.1478]], "relaxed_in": "r²SCAN+rVV10", "starting_structure": "a measured one from the Crystallography Open Database"}, "ground_state": {"method": "r²SCAN+rVV10", "program": "dft", "energy_above_hull_meV_per_atom": 0, "band_gap_eV": 1.43, "magnetic_order": "none"}, "notes_on_the_results": {"notes": ["G₀W₀ starts from r²SCAN without rVV10, whose gap on this structure is 1.46 eV.", "On 96 k-points, with the screening and the empty bands cut off at 100 eV, G₀W₀'s gap is an unconverged 2.22 eV. Extrapolating the mesh, from 25 and 96 points, changes that by +0.01 eV. Extrapolating the basis, by runs with harder PAW files and cutoffs of up to 260 eV on a coarser mesh, and by a remainder that is fitted to higher cutoffs in small cells, changes it by −0.05 eV. The numerical error is about ±0.06 eV, mostly from the basis."]}, "run_times": {"this_property": ["G₀W₀@r²SCAN quasiparticle energies with their ground state, 5 runs (8 atoms): from 10 s (4 k-points, 503 bands, 100 eV screening cutoff) to 77 s (4 k-points, 1,941 bands, 260 eV screening cutoff) on 4 vCPUs (AMD EPYC), summing to 2.8 min.", "G₀W₀@r²SCAN quasiparticle energies with their ground state (8 atoms, 96 k-points, 503 bands, 100 eV screening cutoff): 40 s on 16 vCPUs (AMD EPYC).", "r²SCAN+rVV10 single point with band energies (8 atoms, 72 k-points, bands at 18 k-points): 14 s on 4 vCPUs (AMD EPYC).", "r²SCAN single point, 2 runs (8 atoms): 8 s (72 k-points) and 13 s (300 k-points) on 4 vCPUs (AMD EPYC).", "r²SCAN single point with band energies, 3 runs (8 atoms, 72 k-points): from 10 s (bands at 3 k-points) to 17 s (bands at 56 k-points) on 4 vCPUs (AMD EPYC), summing to 37 s.", "r²SCAN+SOC single point with band energies (8 atoms, 72 k-points, with a search for the band edges over many further k-points): 12 s on 16 vCPUs (AMD EPYC).", "Together these used 30 vCPU-minutes."]}}